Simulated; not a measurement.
{"formula": "HgTe", "space_group": "P3_221", "property": "infrared spectrum", "method": {"name": "r²SCAN+rVV10, from the harmonic vibrations at Γ and the Born charges, with the response to a field in r²SCAN", "program": "dft", "known_error": "In our tests of r²SCAN on 200 measured infrared and Raman lines of 41 crystals, half of the frequencies were within 1.6% and nine in ten within 7%, soft ones worst, but no intensity was compared with a measurement."}, "notes": ["By symmetry, the optical modes are 2A1, seen in Raman spectra alone; 3A2, seen in infrared spectra alone; and 5E, seen in both Raman and infrared spectra.", "The lines are at their harmonic, transverse frequencies. Stability away from Γ wasn't calculated. Intensities are areas, averaged over directions and for a mole of the formula as it's written. A relative one has the largest as 100, and is null where symmetry forbids the line. Brackets give the direction of the field that is absorbed. Only the main shares of the kinetic energy are given. A line with no motion named may still stretch bonds.", "The values leave out spin–orbit coupling.", "The remaining notes are on the crystal's structure and ground state.", "Without spin–orbit coupling, a narrow gap in r²SCAN+rVV10 of a compound of Sb, Te, Hg or Tl can be too wide as well as too narrow."], "caution": "Some of these results are doubtful; see the notes after them.", "values": {"infrared_active_lines": 8, "strongest_line_cm-1": 66, "its_intensity_km_per_mol": 64.3, "total_intensity_km_per_mol": 257, "highest_polar_longitudinal_frequency_cm-1": 176, "lines": [{"frequency_cm-1": 23, "symmetry": "A2 (∥ c)", "relative_intensity": 12, "raman_active": false, "kinetic_energy": "Hg 78%, Te 22%"}, {"frequency_cm-1": 31, "symmetry": "A1", "relative_intensity": null, "raman_active": true, "kinetic_energy": "Hg 99%"}, {"frequency_cm-1": 32, "symmetry": "E (⊥ c)", "relative_intensity": 16, "raman_active": true, "kinetic_energy": "Hg 88%"}, {"frequency_cm-1": 58, "symmetry": "E (⊥ c)", "relative_intensity": 68, "raman_active": true, "kinetic_energy": "Hg 84%, Te 16%"}, {"frequency_cm-1": 66, "symmetry": "A2 (∥ c)", "relative_intensity": 100, "raman_active": false, "kinetic_energy": "Te 86%", "motion": "stretches Hg–Te"}, {"frequency_cm-1": 69, "symmetry": "E (⊥ c)", "relative_intensity": 91, "raman_active": true, "kinetic_energy": "Te 90%", "motion": "stretches Hg–Te"}, {"frequency_cm-1": 103, "symmetry": "A1", "relative_intensity": null, "raman_active": true, "kinetic_energy": "Te 99%"}, {"frequency_cm-1": 121, "symmetry": "E (⊥ c)", "relative_intensity": 9, "raman_active": true, "kinetic_energy": "Te 94%"}, {"frequency_cm-1": 165, "symmetry": "E (⊥ c)", "relative_intensity": 63, "raman_active": true, "kinetic_energy": "Hg 51%, Te 49%", "motion": "stretches Hg–Te"}, {"frequency_cm-1": 172, "symmetry": "A2 (∥ c)", "relative_intensity": 40, "raman_active": false, "kinetic_energy": "Te 53%, Hg 47%", "motion": "stretches Hg–Te"}]}, "measured": ["Measured on HgTe (F-43m): zone-centre LO phonon 4.17 THz.", "Measured on HgTe (F-43m): zone-centre LO phonon 138 cm⁻¹ (300 K)."], "structure": {"cell": {"a": 4.558, "c": 10.285}, "sites": [["Hg", "3a", 0.3372, 0, "2/3"], ["Te", "3b", 0.4695, 0, "1/6"]], "relaxed_in": "r²SCAN+rVV10", "starting_structure": "a calculated one from the Materials Project"}, "ground_state": {"method": "r²SCAN+rVV10", "program": "dft", "energy_above_hull_meV_per_atom": 9, "magnetic_order": "none"}, "notes_on_the_results": {"notes": ["The second strongest line, at 69 cm⁻¹, is 91% as strong as the strongest, so a small error could make them change places.", "The Born charges, as means over directions and each element's atoms, are 2.50 for Hg and −2.50 for Te.", "The remaining notes are on the crystal's structure and ground state.", "The crystal lies 9 meV per atom above another structure of this formula, a measured one (COD 1537778) in space group F-43m."]}, "run_times": {"this_property": ["r²SCAN+rVV10 finite-difference Γ-point phonons with their ground state (6 atoms, 144 k-points): 5.1 min on 16 vCPUs (AMD EPYC).", "r²SCAN DFPT permittivity and Born charges with their ground state (6 atoms, 144 k-points, 1,600-point k-mesh for the field's response in a reduced basis): 14 min on 16 vCPUs (Intel Xeon).", "Together these used 5.0 vCPU-hours."]}}